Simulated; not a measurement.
{"formula": "Ba2ZnSi2O7", "space_group": "C2/c", "property": "the electronic and static permittivities, Born charges and optical vibrations at Γ", "method": {"name": "the dielectric response, starting from the crystal as relaxed in r²SCAN+D3", "program": "our DFT code", "run_in": "r²SCAN+D3", "as_run": ["Our DFT code calculated the response to a field and the vibrations at Γ by perturbation theory in r²SCAN+D3, for the relaxed crystal."], "by_quantity": ["birefringence: r²SCAN+D3, of the electrons alone, at long wavelengths; in size", "refractive index: r²SCAN+D3, of the electrons alone, at long wavelengths"], "in_general": "Perturbation theory gives the electronic permittivity and, except in most magnets, the Born charges. Where it can't take the ground state's functional, another stands in. Harmonic vibrations give the ions' part. Against measurements, r²SCAN's electronic permittivity was typically 5% off (HSE06's 2%), at worst 31% high or 66% low, and the top frequency 3%. Across 120 crystals, r²SCAN's static permittivity was typically 4% off below 20, and 21% above. Our DFT code gives the electrons' response and force constants. A repeat uses VASP. Our own scripts take slopes where runs give only forces or Berry phases, impose symmetry and sum rules, find the modes, and apply Gonze and Lee's formulas."}, "notes": ["Our DFT code calculated the response to a field and the vibrations at Γ by perturbation theory in r²SCAN+D3, for the relaxed crystal."], "values": {"electronic_permittivity": 3.01, "static_permittivity": 8.8, "refractive_index": 1.734, "birefringence": 0.024, "lowest_optical_vibration_at_Γ_in_cm⁻¹": 73, "highest_vibration_at_Γ_without_the_longitudinal_shift_in_cm⁻¹": 989, "highest_vibration_at_Γ_with_the_longitudinal_shift_in_cm⁻¹": 1056}, "structure": {"cell": {"a": 8.41, "b": 10.695, "c": 8.422, "beta": 111.22}, "sites": [["Ba", "8f", 0.2259, 0.0428, 0.4734], ["Zn", "4e", 0, 0.7412, 0.25], ["Si", "8f", 0.1144, 0.2822, 0.1372], ["O", "4e", 0, 0.3339, 0.25], ["O", "8f", 0.0284, 0.3535, 0.9552], ["O", "8f", 0.1097, 0.1324, 0.132], ["O", "8f", 0.1981, 0.1566, 0.7639]], "relaxed_in": "r²SCAN+D3", "starting_structure": "a measured one from the Crystallography Open Database"}, "notes_on_the_results": {"notes": ["Electronic permittivity ε∞, with the ions held: 3.00 along b, and from 2.97 to 3.05 in the plane of a and c, with a mean of 3.01. Well below the gap and above the vibrations, the mean gives a refractive index of 1.734, and the birefringence is 0.024.", "Born charges in e, as means over directions, with their range over an element's sites: Ba +2.67, Zn +2.04, Si +2.96, O −1.97 to −1.87.", "Static permittivity, with the ions free and the cell held: 7.41 along b, and from 9.35 to 9.56 in the plane of a and c, with a mean of 8.77. Of the 5.77 that the ions add to the mean, 1.26 comes from the vibration at 171 cm⁻¹ (kinetic energy 67% O and 19% Zn), 0.74 from that at 120 cm⁻¹ (43% Ba, 26% Zn, 20% O and 11% Si) and 0.70 from that at 190 cm⁻¹ (50% O, 22% Si, 15% Ba and 13% Zn). The lowest vibration that adds 0.1 or more is at 89 cm⁻¹ (90% Ba), and adds 0.10. The polar vibrations' mean frequency, weighted by what each adds and taken over inverse squares, is 167 cm⁻¹.", "Optical vibrations at Γ, without the longitudinal shift, run from 73 to 989 cm⁻¹, and number 69. The lowest one's kinetic energy is 43% O, 26% Zn, 21% Ba and 10% Si, and the highest one's 54% O and 46% Si. With the field that a long polar wave brings, the highest frequency in any direction is 1056 cm⁻¹."]}, "run_times": {"this_calculation": ["Our DFT code, r²SCAN+D3 DFPT Γ-point phonons, permittivity and Born charges with their ground state (24 atoms, 30 k-points, 30-point k-mesh for the density and further k-points of its own for the field's response): 64 s on 16 vCPUs (Intel Xeon)."]}}